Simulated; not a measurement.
{"material": "amorphous SiO₂/largely crystalline HfO₂ with an oxide layer of 75% La and 25% Sm", "family": "dipole layers between amorphous silica and largely crystalline hafnia", "design": {"dopant": "La", "codopant": "Sm", "share": 25}, "added_cations_1e14_per_cm2": {"La": 5.44, "Sm": 1.81}, "method": "Learned potentials made this structure. NEP89 quenched the two films, and PET-MAD relaxed them, and then, with every mass set to 25 u, melted the middle of the stack at 5000 K, held it at 3200 K for 4.5 ps, cooled it to 1400 K in 9 ps and then to 100 K, and relaxed it. r²SCAN in our DFT code at 500 eV (PAW, Γ point, dipole correction) then relaxed it for up to 12 steps, towards 0.12 eV/Å. Atoms tagged 0 stayed where the potentials put them, and those tagged 2 moved as one body. The undoped stacks' and crystalline oxides' values were calculated beforehand in our DFT code, with the same PAW files. A threshold shift is the vacuum step of a blank, which is the same stack with a layer of HfO₂, less this stack's. The learned potential is poor for open 4f shells, so it melted Y in place of Sm, and only the DFT relaxation tells the two apart. There Sm is trivalent, with its 4f electrons held in the core, so their levels are left out of the gap.", "check_against_measurements": "This method missed its check: for six elements, differences between mean shifts were 0.32 V off, where 0.25 was allowed and predicting no change gives 0.44. That supports a large change's direction, and not its size. The other quantities are unchecked. No measured shift was compared for Sm.", "limits": "There is no silicon channel, gate metal or fixed charge, and the layer was put at the interface by hand. The potentials have no explicit long-range electrostatics. PET-MAD's energies favour large dipoles more than r²SCAN's do, so it probably exaggerates differences between layers. The slab's free faces can set its gap. The melt's height is fixed by an assumed volume for each oxide, which the added thickness mostly repeats.", "note": "This is one small glass. Its step scatters from glass to glass by 0.6 to 1.2 V, depending on the layer, so only the mean of many is a prediction. A state's shares are as our DFT code divides it among the atoms, and another division would give other shares.", "caution": "Some of these results are doubtful; see the notes after them.", "zero_of_the_shifts": "The blank only adds HfO₂ to HfO₂, which should shift nothing, yet its vacuum step lies 0.26 ± 0.05 V from that of the stack with no layer, for an unknown cause. So the zero of these shifts is unsure by about that much, and those from the blank were mostly more negative than the measured ones.", "threshold_shift_of_all_cells_V": {"mean": -0.629, "standard_error": 0.072, "cells": 127, "mean_from_the_stack_with_no_layer": -0.373}, "r2SCAN": {"vacuum_step_hafnia_less_silica_eV": -0.885, "slab_gap_eV": 4.069, "highest_filled_state_shares": {"O": 0.95, "Si": 0.0, "Hf": 0.05, "La": 0.0, "Sm": 0.0}, "lowest_empty_state_shares": {"O": 0.39, "Si": 0.01, "Hf": 0.04, "La": 0.38, "Sm": 0.19}, "threshold_shift_V": -0.664, "largest_force_left_eV_per_angstrom": 0.041, "dopants": {"La": {"effective_coordination_number": 5.81, "oxygen_bond_angstrom": 2.441, "share_of_its_oxygens_on_Si": 0.47, "share_of_its_oxygens_on_Hf": 0.6}, "Sm": {"effective_coordination_number": 4.82, "oxygen_bond_angstrom": 2.296, "share_of_its_oxygens_on_Si": 0.5, "share_of_its_oxygens_on_Hf": 0.5}}, "Si_O_Si_bridges": 41, "oxygens_on_one_Si": 14, "O_O_bonds": 0}, "structure_from_the_learned_potentials": {"cell_angstrom": [10.5, 10.5, 30.0], "elements": "O O Si O O O O O O O Si O O O Si Si O O Si Si O O Si Si O O Si O Si Si O Si Si Si Si Si O Si Si O Si O Si O O O O O Si O O O O O O Si O O O O O O O Si O O Si O O O O O Hf O O Hf O O O O O Hf Hf Hf O Hf O O O O Hf O O O Hf O O Hf Hf O O O O O O O Hf O O O Hf Hf Hf O O O O O O O O Hf O O O Hf Hf Hf O Hf O Hf O O Hf O O O O Hf Hf Hf O O O La O La O O Sm La O O La O Sm La O O La O O O", "tags": "01011101001011010000100101111100011100000000010100001111011111011111100021121221221111222221221111221121121221112112212122112112122221121122122111111111111111111111", "positions_angstrom": [[8.918, 8.432, 8.629], [3.257, 0.962, 12.036], [9.775, 1.052, 7.395], [7.916, 10.247, 10.304], [8.2, 5.576, 14.06], [5.689, 0.609, 11.32], [4.837, 8.443, 8.227], [3.411, 8.168, 15.893], [6.283, 1.078, 8.842], [0.777, 1.049, 6.808], [9.989, 8.717, 12.196], [5.702, 6.305, 5.798], [0.753, 1.304, 12.433], [5.081, 6.682, 10.259], [7.134, 6.383, 6.67], [4.278, 10.351, 11.461], [3.78, 4.45, 5.543], [2.109, 9.531, 5.683], [1.842, 8.138, 6.524], [5.511, 2.351, 8.197], [10.176, 7.715, 15.398], [2.535, 3.349, 7.497], [4.111, 5.93, 6.194], [8.227, 3.845, 10.755], [6.579, 3.515, 7.974], [1.954, 6.316, 17.111], [2.025, 1.91, 11.64], [4.587, 4.743, 11.868], [3.352, 6.587, 16.284], [9.288, 9.867, 9.56], [4.159, 5.885, 7.818], [8.142, 3.76, 7.696], [2.794, 3.078, 9.066], [8.774, 8.472, 15.619], [2.996, 4.696, 11.494], [0.352, 0.413, 13.77], [8.94, 2.442, 7.096], [2.239, 0.499, 6.381], [9.228, 8.556, 7.038], [8.087, 7.658, 6.269], [5.133, 6.892, 8.661], [8.111, 5.044, 6.671], [3.501, 2.99, 6.232], [4.367, 2.756, 9.266], [4.866, 2.257, 6.722], [9.316, 4.002, 11.946], [2.849, 6.98, 5.875], [7.042, 4.932, 10.985], [3.508, 9.333, 8.556], [3.264, 0.193, 7.662], [6.653, 6.576, 8.213], [2.259, 8.384, 8.093], [4.467, 9.141, 12.46], [2.319, 6.006, 12.096], [2.285, 3.409, 12.234], [7.696, 6.964, 13.383], [0.204, 7.961, 6.581], [2.656, 4.489, 9.909], [7.586, 2.338, 10.873], [6.249, 6.749, 12.652], [7.654, 8.253, 14.392], [3.148, 5.682, 14.974], [8.663, 4.085, 9.207], [6.887, 0.98, 10.347], [3.6, 9.79, 10.082], [10.254, 9.273, 10.696], [5.76, 5.769, 11.43], [1.926, 2.03, 9.989], [9.641, 9.948, 13.187], [9.102, 10.183, 6.786], [2.8, 1.732, 5.45], [9.939, 0.973, 9.015], [10.164, 8.046, 24.123], [2.926, 2.509, 18.717], [7.935, 2.624, 20.109], [6.663, 2.798, 24.126], [1.376, 5.186, 20.893], [1.416, 4.091, 24.498], [3.163, 1.323, 22.736], [5.001, 10.497, 20.902], [10.162, 9.297, 22.54], [3.163, 2.796, 24.124], [4.141, 1.24, 17.437], [10.283, 9.091, 20.278], [6.397, 9.981, 18.795], [6.718, 4.114, 20.49], [8.414, 1.652, 24.55], [3.163, 6.574, 22.738], [6.664, 6.573, 22.738], [8.412, 9.341, 24.498], [8.414, 5.46, 23.025], [8.041, 0.012, 20.847], [10.164, 6.575, 22.734], [1.412, 1.65, 24.548], [1.34, 1.267, 19.18], [6.432, 4.91, 18.665], [4.919, 10.424, 16.29], [10.196, 3.834, 20.302], [3.164, 8.047, 24.125], [4.913, 1.65, 24.549], [1.432, 10.489, 20.842], [4.906, 5.212, 20.92], [10.163, 1.324, 22.737], [1.202, 1.285, 16.927], [2.954, 10.384, 18.652], [4.914, 6.9, 24.55], [4.792, 6.418, 19.274], [6.662, 9.296, 22.541], [10.162, 4.048, 22.543], [5.858, 2.004, 18.099], [6.721, 8.816, 20.466], [6.481, 1.182, 19.945], [6.665, 8.046, 24.125], [10.324, 10.387, 18.677], [1.498, 7.982, 20.658], [4.909, 4.091, 24.498], [8.41, 4.093, 24.5], [3.27, 7.737, 18.853], [6.664, 1.324, 22.738], [8.587, 7.977, 20.37], [8.416, 6.9, 24.55], [4.913, 0.21, 23.025], [4.79, 6.308, 17.043], [1.374, 2.675, 20.689], [3.163, 4.047, 22.54], [3.242, 3.642, 20.439], [9.669, 1.321, 16.902], [1.412, 0.211, 23.022], [6.447, 7.468, 18.894], [4.913, 5.461, 23.025], [4.913, 9.341, 24.498], [8.412, 0.212, 23.025], [6.663, 4.046, 22.542], [8.285, 2.749, 16.242], [3.24, 9.171, 20.388], [1.411, 9.341, 24.496], [3.19, 5.063, 19.015], [8.5, 5.133, 20.806], [3.164, 9.295, 22.54], [10.164, 2.797, 24.126], [1.556, 6.45, 19.242], [1.412, 5.461, 23.025], [1.412, 6.9, 24.55], [10.223, 2.506, 18.646], [10.118, 1.488, 14.766], [1.24, 9.096, 16.716], [0.024, 5.094, 18.757], [6.081, 3.83, 16.693], [0.299, 4.246, 14.863], [1.494, 10.029, 14.477], [5.77, 8.65, 17.018], [3.003, 7.972, 13.49], [7.835, 7.853, 16.793], [5.142, 2.706, 20.539], [0.248, 5.784, 13.152], [0.842, 8.005, 12.644], [9.033, 3.328, 14.219], [1.884, 3.884, 16.509], [8.884, 7.466, 12.299], [9.15, 9.984, 16.181], [8.606, 6.514, 18.52], [4.855, 7.904, 20.77], [4.037, 2.887, 16.258], [0.107, 7.812, 18.592]]}, "structure_after_r2SCAN": {"cell_angstrom": [10.5, 10.5, 30.0], "elements": "O O Si O O O O O O O Si O O O Si Si O O Si Si O O Si Si O O Si O Si Si O Si Si Si Si Si O Si Si O Si O Si O O O O O Si O O O O O O Si O O O O O O O Si O O Si O O O O O Hf O O Hf O O O O O Hf Hf Hf O Hf O O O O Hf O O O Hf O O Hf Hf O O O O O O O Hf O O O Hf Hf Hf O O O O O O O O Hf O O O Hf Hf Hf O Hf O Hf O O Hf O O O O Hf Hf Hf O O O La O La O O Sm La O O La O Sm La O O La O O O", "tags": "01011101001011010000100101111100011100000000010100001111011111011111100021121221221111222221221111221121121221112112212122112112122221121122122111111111111111111111", "positions_angstrom": [[8.918, 8.432, 8.629], [3.171, 1.094, 11.994], [9.775, 1.052, 7.395], [7.901, 10.238, 10.288], [8.05, 5.661, 13.854], [5.635, 0.585, 11.328], [4.837, 8.443, 8.227], [2.738, 8.054, 15.876], [6.283, 1.078, 8.842], [0.777, 1.049, 6.808], [9.697, 8.667, 12.128], [5.702, 6.305, 5.798], [0.606, 1.352, 12.423], [4.981, 6.624, 10.225], [7.134, 6.383, 6.67], [4.173, 10.416, 11.483], [3.78, 4.45, 5.543], [2.109, 9.531, 5.683], [1.842, 8.138, 6.524], [5.511, 2.351, 8.197], [9.542, 7.731, 15.506], [2.535, 3.349, 7.497], [4.111, 5.93, 6.194], [8.139, 3.826, 10.718], [6.579, 3.515, 7.974], [1.162, 6.227, 16.987], [1.874, 1.976, 11.626], [4.421, 4.645, 11.826], [2.533, 6.449, 16.115], [9.288, 9.866, 9.561], [4.159, 5.885, 7.818], [8.142, 3.76, 7.696], [2.794, 3.078, 9.066], [8.107, 8.433, 15.568], [2.842, 4.775, 11.414], [-0.009, 0.453, 13.681], [8.94, 2.442, 7.096], [2.239, 0.499, 6.381], [9.228, 8.556, 7.038], [8.087, 7.658, 6.269], [5.133, 6.892, 8.661], [8.111, 5.044, 6.671], [3.501, 2.99, 6.232], [4.367, 2.756, 9.266], [4.866, 2.257, 6.722], [9.217, 3.982, 11.896], [2.849, 6.98, 5.875], [6.889, 4.842, 10.946], [3.508, 9.333, 8.556], [3.264, 0.193, 7.662], [6.653, 6.576, 8.213], [2.259, 8.384, 8.093], [4.244, 9.252, 12.546], [2.214, 6.138, 11.921], [2.028, 3.528, 12.164], [7.458, 7.006, 13.188], [0.204, 7.961, 6.581], [2.61, 4.513, 9.83], [7.522, 2.312, 10.884], [5.976, 6.658, 12.604], [7.259, 8.284, 14.179], [2.25, 5.821, 14.666], [8.663, 4.085, 9.207], [6.844, 0.944, 10.357], [3.564, 9.814, 10.081], [10.246, 9.235, 10.688], [5.593, 5.671, 11.386], [1.867, 2.064, 9.967], [9.348, 9.988, 13.0], [9.102, 10.183, 6.786], [2.8, 1.732, 5.45], [9.939, 0.973, 9.015], [9.306, 7.887, 24.018], [2.136, 2.336, 18.71], [7.02, 2.44, 19.828], [5.805, 2.639, 24.02], [0.474, 5.09, 20.79], [0.558, 3.933, 24.392], [2.306, 1.164, 22.63], [4.144, 10.32, 20.791], [9.304, 9.139, 22.434], [2.306, 2.638, 24.018], [3.026, 1.106, 17.157], [9.411, 8.978, 20.171], [5.59, 9.807, 18.678], [5.896, 3.942, 20.376], [7.556, 1.494, 24.444], [2.306, 6.415, 22.632], [5.807, 6.414, 22.632], [7.554, 9.182, 24.392], [7.556, 5.302, 22.919], [7.185, -0.149, 20.738], [9.306, 6.417, 22.628], [0.554, 1.492, 24.442], [0.537, 1.105, 19.151], [5.581, 4.745, 18.56], [4.008, 10.383, 16.073], [9.427, 3.755, 20.192], [2.306, 7.888, 24.019], [4.055, 1.492, 24.444], [0.581, 10.341, 20.774], [4.068, 5.048, 20.797], [9.305, 1.165, 22.631], [0.626, 1.082, 16.897], [2.121, 10.206, 18.595], [4.056, 6.742, 24.444], [3.964, 6.238, 19.128], [5.805, 9.138, 22.435], [9.305, 3.889, 22.438], [4.806, 1.766, 17.955], [5.888, 8.653, 20.361], [5.56, 1.021, 19.759], [5.807, 7.887, 24.019], [9.485, 10.326, 18.609], [0.655, 7.857, 20.577], [4.051, 3.933, 24.392], [7.552, 3.934, 24.394], [2.441, 7.586, 18.75], [5.806, 1.165, 22.632], [7.747, 7.813, 20.259], [7.558, 6.742, 24.444], [4.056, 0.052, 22.919], [3.913, 6.002, 16.883], [0.532, 2.552, 20.629], [2.305, 3.888, 22.434], [2.449, 3.486, 20.36], [8.992, 1.235, 16.729], [0.554, 0.052, 22.917], [5.615, 7.303, 18.764], [4.055, 5.302, 22.92], [4.055, 9.182, 24.392], [7.554, 0.053, 22.919], [5.805, 3.887, 22.436], [7.576, 2.592, 16.116], [2.425, 9.002, 20.299], [0.554, 9.183, 24.39], [2.3, 4.908, 18.935], [7.678, 4.942, 20.678], [2.306, 9.137, 22.435], [9.306, 2.638, 24.02], [0.72, 6.38, 19.156], [0.555, 5.303, 22.92], [0.554, 6.742, 24.444], [9.574, 2.466, 18.43], [9.625, 1.436, 14.676], [0.564, 8.961, 16.67], [-0.769, 4.996, 18.606], [5.194, 3.546, 16.633], [-0.301, 4.11, 14.938], [1.083, 10.044, 14.433], [4.947, 8.588, 16.866], [2.584, 8.173, 13.437], [7.063, 7.746, 16.607], [4.306, 2.547, 20.456], [0.231, 5.52, 13.168], [0.39, 7.839, 12.789], [8.4, 3.35, 14.089], [0.924, 3.788, 16.815], [8.465, 7.59, 12.012], [8.358, 9.965, 16.099], [7.765, 6.391, 18.382], [4.027, 7.721, 20.648], [3.06, 2.855, 16.168], [-0.734, 7.718, 18.515]]}, "notes_on_the_results": {"known_limit": "Where our DFT code holds a lanthanide's 4f shell in the core, it uses pslibrary's PAW files with an added f projector. That projector was set by agreement with VASP, so a repeat in VASP isn't wholly independent. "}, "run_times": ["melt and quench of 2 cells with the learned potential PET-MAD, 64 runs (164 atoms): 2,258 to 6,462 s each on 4 vCPUs (AMD EPYC, Intel Xeon).", "r²SCAN relaxation in our DFT code, 128 runs (164 atoms): 135 to 974 s each on 16 vCPUs (AMD EPYC, Intel Xeon).", "HSE06 single point in our DFT code, 4 runs (164 atoms): 419 to 680 s each on 16 vCPUs (AMD EPYC, Intel Xeon)."]}